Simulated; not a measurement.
{"formula": "Ca2Ir3Zn", "space_group": "R-3m", "property": "plasma frequency and Fermi velocity", "method": {"name": "r²SCAN", "program": "The DFT code and BoltzTraP2 26.3.1", "known_error": "In our tests on 28 metals, its plasma frequencies missed the measured ones by 13% in the median and were mostly too high, most of all in the magnets Fe and FeSn, at 1.7 and 2.6 times the measured."}, "notes": ["BoltzTraP2 interpolated the bands from 826 irreducible k-points. The sums over the Fermi surface are at 300 K, without spin–orbit coupling. The plasma frequency is Drude's, unscreened. All electrons are taken to have one mean free path λ, which isn't calculated. Correlations that make electrons heavier are left out.", "These are the figures of the magnetic order that is given, and can change much with that order."], "caution": "The crystal's structure or ground state is in some doubt; see the notes after the results.", "structure": {"cell": {"a": 5.39, "c": 12.699}, "sites": [["Ca", "6c", 0, 0, 0.3774], ["Ir", "9d", 0.5, 0, 0.5], ["Zn", "3a", 0, 0, 0]], "relaxed_in": "r²SCAN", "starting_structure": "a calculated one from the Alexandria database"}, "values": {"plasma_frequency_eV": 3.47, "rms_fermi_velocity_1e5_m_per_s": 3.62, "resistivity_times_mean_free_path_1e-16_ohm_m2": 15.7, "lowest_plasma_frequency_eV": 3.18, "highest_plasma_frequency_eV": 3.61, "resistivity_times_mean_free_path_along_best_axis_1e-16_ohm_m2": 13.9, "resistivity_times_mean_free_path_along_worst_axis_1e-16_ohm_m2": 21.2}, "ground_state": {"method": "r²SCAN", "program": "dft", "energy_above_hull_meV_per_atom": 76, "magnetic_order": "antiferromagnetic", "kind_of_order_is_decided_in_this_method": false}, "notes_on_the_results": {"notes": ["The plasma frequency is 3.61 eV in the ab plane and 3.18 along c, with a root mean square of 3.47. On their own k-mesh, these sums have 0.62 states per eV and atom at the Fermi level.", "The resistivity times λ is 13.9 × 10⁻¹⁶ Ω m² in the ab plane and 21.2 along c, with a harmonic mean of 15.7.", "The remaining notes are on the crystal's structure and ground state.", "The crystal lies 76 meV per atom above another structure of this formula, one from our own calculations in space group Pmna.", "The magnetic order is undecided, since the lowest states are too close to rank with confidence. DFT often gives a metal weak moments that the real one lacks, so this one's may not be real.", "The moments vanish in a run with spin–orbit coupling, so the magnetic order that is given may exist only without it."]}, "run_times": {"this_property": ["r²SCAN single point with band energies, 8 runs (12 atoms, 512 k-points, spin-polarised): from 20 s (bands at 48 k-points) to 69 s (bands at 320 k-points) on 16 vCPUs, summing to 6.0 min.", "BoltzTraP2, band interpolation and Boltzmann transport, 4 runs (12 atoms, 24 bands): from 4 s (48 irreducible k-points) to 11 s (826 irreducible k-points) on 4 vCPUs (AMD EPYC), summing to 28 s.", "Together these used 99 vCPU-minutes."]}}